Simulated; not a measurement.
{"formula": "Ni2CoO2(BO3)", "space_group": "Pbam", "property": "band gap", "method": {"name": "HSE06, without phonons or spin–orbit coupling", "program": "dft", "known_error": "In our tests on 44 magnetic insulators of 3d metals, HSE06 missed the measured gap, mostly an edge of absorption, by 0.7 eV on average, and was usually too wide."}, "notes": ["If this gap lies between the filled and the empty d levels of Co, HSE06 may overstate it, since in pyrite it sets such levels over 1 eV farther apart than GW does (Zhang and Jiang, 2021, Front. Chem. 9, 747972).", "Excitations within a partly filled d shell can absorb light far below this gap.", "The remaining notes are on the crystal's structure and ground state.", "r²SCAN+U can choose the wrong magnetic order, or give one to a crystal that really has none."], "structure": {"cell": {"a": 9.183, "b": 11.96, "c": 2.932}, "sites": [["Ni", "2a", 0, 0, 0], ["Ni", "2d", 0, 0.5, 0.5], ["Ni", "4g", 0.0031, 0.2795, 0], ["Co", "4h", 0.2412, 0.8876, 0.5], ["B", "4h", 0.233, 0.1391, 0.5], ["O", "4g", 0.1136, 0.8573, 0], ["O", "4g", 0.1239, 0.4212, 0], ["O", "4h", 0.1185, 0.6404, 0.5], ["O", "4h", 0.1552, 0.0397, 0.5], ["O", "4h", 0.1586, 0.2392, 0.5]], "relaxed_in": "r²SCAN+U (U = 2.4 eV on Ni and 2.3 eV on Co)", "starting_structure": "a guess, made by putting other elements into another crystal's structure, and relaxing or resizing it with learned potentials"}, "values": {"band_gap_eV": 3.14, "gap_type": "direct", "valence_top_at": "Γ", "conduction_bottom_at": "Γ", "least_direct_gap_eV": 3.14, "sizes_of_the_largest_moments_within_atomic_spheres_μB": {"Ni": 1.7, "O": 0.11}}, "ground_state": {"method": "r²SCAN+U", "program": "dft", "energy_above_hull_meV_per_atom": 0, "band_gap_eV": 1.98, "magnetic_order": "ferrimagnetic"}, "notes_on_the_results": {"notes": ["Both edges belong to the majority spin."]}, "run_times": {"this_property": ["HSE06 single point with band energies (36 atoms, 24 k-points, bands at 8 k-points, spin-polarised): 3.2 min on 16 vCPUs (AMD EPYC)."]}}